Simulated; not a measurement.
{"material": "amorphous Ge₃₆As₂₂Te₄₂", "family": "selector and phase-change alloys", "design": {"base": "Te", "second": "Ge", "second_percent": 36, "third": "As", "third_percent": 22, "fourth": null, "fourth_percent": 0}, "nominal_atomic_percent": {"As": 22.0, "Ge": 36.0, "Te": 42.0}, "method": "One cell of this glass, which learned potentials quenched from the melt and DFT then relaxed. One cell's values scatter about the glass's. The melts were cooled under a load, which was chosen to bring six trial glasses near their measured densities. So fast a quench leaves more disorder than a real glass has, and the composition may really crystallise or unmix. VASP then calculated the cells in r²SCAN+rVV10 at one k-point, without spin. A cell counts as relaxed if no force is over 0.15 eV/Å. A learned potential proposes how the ions follow a strain or a field, and directions in which it slides are pinned. That can leave one cell's modulus a fifth too high. The moduli are Voigt's averages, an upper bound. Neighbours are counted within 0.4 Å of the sum of their covalent radii but not across four-membered rings, and their means are over the atoms. The mean bond length averages each kind of bond's median. The formation energy is from the elements' crystals and molecules, whose runs had their own cutoff and k-meshes, with no correction. The electrons' responses are plain r²SCAN's. The spectrum is of independent electrons on a finer mesh, with the empty bands raised by HSE06's shift. Tauc's line is fitted where α is 100,000 to 400,000 per cm. The index is at 1550 nm, from that spectrum alone. The index leaves out the defects' absorption, below the Tauc gap or under 0.25 eV in r²SCAN. A nearly gapless cell's index can be a fifth from the others'.", "check_against_measurements": {"summary": "Against measurements on chalcogenide films and glasses, this method's mean error, and its root-mean-square error in a change, were: density 3% low and 4% (32 cases, and 1 with no value); Young's modulus 14% low and 20% (32 cases); index 7% high and 11% (18 cases); dielectric constant κ 4% high and 24% (8 cases, and 2 with no value); Tauc gap 22% low and 29% (27 cases). Over amorphous materials of all sorts, they were 1% high and 2% for 50 bond lengths, and 1% high and 13% for 53 coordination numbers. Between like materials the Tauc gap did no better than predicting no change. There were too few cases to judge dielectric constant κ. No formation energy or thermal conductivity was compared.", "properties": {"density": {"bar": "met", "least_change_taken_as_resolved": "10%"}, "Young's modulus": {"bar": "missed, with an error in a change of 20%, against a bar of 13% and 44% for predicting no change", "least_change_taken_as_resolved": "22%"}, "refractive index": {"bar": "missed, with an error in a change of 11%, against a bar of 3.5% and 22% for predicting no change", "least_change_taken_as_resolved": "13%"}, "mean bond length": {"bar": "missed, with an error in a change of 2.7% among films, against a bar of 2% and 22% for predicting no change", "least_change_taken_as_resolved": "4%"}, "mean coordination number": {"bar": "missed, with an error in a change of 13% (15% among films), against a bar of 10% and 69% for predicting no change", "least_change_taken_as_resolved": "17%"}}, "failed": {"Tauc gap, between like materials": "an error in a change of 29%, against a bar of 9% and 24% for predicting no change"}}, "atoms_in_the_cell": {"As": 22, "Ge": 36, "Te": 42}, "density_g_per_cm3": 5.324, "youngs_modulus_gpa": 26.899, "mean_coordination": 3.0, "mean_bond_length_angstrom": 2.615, "formation_energy_ev_per_atom": 0.075, "bulk_modulus_gpa": 20.61, "shear_modulus_gpa": 10.487, "failures": [], "structure_from_the_learned_potential": {"cubic_cell_side_angstrom": 14.45, "positions_angstrom": {"As": [[9.565, 1.852, 2.274], [11.98, 4.311, 8.823], [8.211, 4.167, 13.723], [7.345, 1.866, 13.505], [5.028, 12.872, 14.27], [4.981, 1.91, 14.27], [10.291, 13.272, 7.091], [4.704, 11.198, 5.968], [10.056, 6.942, 10.707], [8.891, 9.83, 12.443], [1.106, 5.692, 8.736], [12.899, 5.554, 12.058], [7.092, 4.794, 1.404], [8.908, 2.045, 9.781], [7.245, 0.887, 11.21], [7.301, 2.705, 2.761], [10.832, 4.641, 11.044], [4.501, 10.372, 11.559], [4.849, 4.336, 0.412], [7.567, 3.539, 5.077], [14.059, 4.395, 10.209], [8.657, 7.35, 12.744]], "Ge": [[9.014, 0.955, 7.511], [4.153, 2.137, 11.91], [2.765, 12.672, 0.826], [2.599, 8.675, 0.668], [8.443, 0.361, 0.697], [1.391, 0.453, 3.495], [4.464, 12.694, 7.917], [9.847, 5.321, 6.962], [9.028, 8.723, 4.542], [13.191, 12.786, 9.734], [3.608, 0.543, 8.605], [3.486, 9.278, 9.558], [12.829, 8.095, 11.631], [2.328, 3.586, 5.971], [10.234, 3.489, 0.541], [1.085, 7.077, 4.406], [3.222, 4.38, 2.332], [11.83, 6.326, 5.693], [5.422, 2.173, 8.38], [7.245, 8.581, 9.055], [13.422, 0.064, 0.944], [8.332, 10.783, 0.352], [2.612, 5.517, 13.517], [11.646, 0.501, 12.631], [0.49, 10.704, 4.037], [6.869, 10.137, 10.964], [10.284, 7.528, 0.147], [10.797, 0.699, 10.373], [8.386, 11.714, 7.298], [13.193, 9.638, 7.17], [12.543, 13.401, 4.155], [2.227, 7.246, 10.267], [6.105, 3.076, 10.615], [2.674, 11.669, 3.069], [5.822, 10.587, 0.365], [2.949, 4.094, 9.543]], "Te": [[1.598, 10.892, 13.841], [1.804, 3.259, 12.245], [12.125, 9.255, 13.954], [13.778, 13.57, 12.303], [3.474, 2.266, 3.858], [9.425, 9.402, 7.852], [12.451, 2.685, 13.81], [12.37, 7.182, 8.119], [6.62, 0.721, 6.489], [10.488, 12.595, 10.063], [13.239, 1.435, 3.437], [11.263, 5.599, 1.644], [5.083, 8.467, 7.623], [7.133, 11.49, 5.03], [7.831, 6.124, 9.541], [13.979, 5.035, 4.866], [12.501, 1.476, 8.639], [1.698, 0.627, 0.755], [13.282, 11.964, 2.115], [5.064, 8.501, 13.283], [0.304, 8.42, 2.326], [2.282, 11.471, 8.805], [10.026, 2.748, 5.761], [14.001, 12.57, 6.112], [3.288, 14.25, 11.087], [8.429, 8.48, 1.757], [1.339, 8.877, 6.308], [6.795, 12.418, 9.347], [0.968, 4.687, 1.208], [7.877, 6.291, 5.238], [4.455, 9.761, 2.545], [3.589, 6.306, 4.085], [6.461, 13.617, 1.923], [4.648, 4.311, 7.155], [10.157, 13.266, 14.013], [11.686, 8.543, 4.302], [1.51, 1.393, 7.386], [3.86, 13.329, 4.632], [13.812, 10.125, 9.892], [0.978, 7.677, 12.521], [9.951, 13.307, 4.372], [4.407, 5.978, 10.918]]}}, "structure_relaxed_by_dft": {"cubic_cell_side_angstrom": 14.424, "positions_angstrom": {"As": [[9.686, 1.827, 2.224], [11.852, 4.6, 8.74], [8.337, 4.203, 13.676], [7.404, 1.912, 13.453], [5.03, 12.941, 14.25], [5.032, 2.083, 14.271], [10.264, 13.28, 7.13], [4.591, 11.17, 6.038], [10.015, 6.986, 10.798], [8.885, 9.802, 12.329], [1.056, 5.699, 8.727], [12.897, 5.411, 12.038], [7.283, 4.87, 1.401], [8.886, 2.147, 9.732], [7.193, 0.953, 11.16], [7.429, 2.723, 2.653], [10.773, 4.67, 10.994], [4.484, 10.281, 11.557], [5.037, 4.556, 0.319], [7.578, 3.496, 4.997], [13.983, 4.248, 10.075], [8.631, 7.345, 12.831]], "Ge": [[8.916, 0.938, 7.527], [4.118, 2.207, 11.92], [2.76, 12.614, 0.806], [2.674, 8.546, 0.661], [8.472, 0.319, 0.692], [1.443, 0.478, 3.494], [4.406, 12.626, 8.026], [9.695, 5.323, 6.907], [9.0, 8.734, 4.708], [13.182, 12.954, 9.626], [3.571, 0.547, 8.598], [3.398, 9.204, 9.584], [12.817, 8.017, 11.604], [2.4, 3.506, 5.751], [10.365, 3.523, 0.54], [1.065, 7.018, 4.432], [3.402, 4.445, 2.28], [11.739, 6.298, 5.654], [5.374, 2.184, 8.314], [7.208, 8.554, 8.977], [13.286, 0.102, 1.032], [8.306, 10.85, 0.211], [2.479, 5.387, 13.5], [11.591, 0.553, 12.665], [0.446, 10.546, 3.975], [6.838, 10.079, 10.884], [10.311, 7.588, 0.228], [10.838, 0.847, 10.345], [8.332, 11.741, 7.287], [13.203, 9.753, 7.13], [12.53, 13.263, 4.176], [2.183, 7.166, 10.329], [6.023, 3.126, 10.552], [2.627, 11.569, 3.031], [5.8, 10.628, 0.344], [2.947, 4.064, 9.463]], "Te": [[1.712, 10.776, 13.745], [1.693, 3.187, 12.185], [12.138, 9.293, 13.881], [13.697, 13.528, 12.288], [3.655, 2.201, 3.66], [9.424, 9.431, 7.816], [12.581, 2.742, 13.768], [12.153, 7.174, 8.155], [6.571, 0.69, 6.458], [10.489, 12.674, 10.035], [13.167, 1.397, 3.581], [11.265, 5.652, 1.75], [5.0, 8.431, 7.61], [7.027, 11.413, 5.05], [7.788, 6.125, 9.623], [13.932, 4.967, 4.996], [12.692, 1.2, 8.612], [1.602, 0.568, 0.72], [13.26, 11.908, 2.028], [5.152, 8.448, 13.271], [0.317, 8.323, 2.294], [2.23, 11.467, 8.984], [9.984, 2.721, 5.758], [13.906, 12.377, 6.25], [3.311, 14.254, 11.12], [8.511, 8.698, 1.804], [1.312, 8.869, 6.331], [6.805, 12.413, 9.376], [1.039, 4.629, 1.306], [7.785, 6.228, 4.99], [4.495, 9.73, 2.535], [3.609, 6.325, 4.142], [6.422, 13.648, 1.959], [4.589, 4.326, 7.078], [10.056, 13.085, 13.925], [11.678, 8.559, 4.346], [1.539, 1.364, 7.181], [3.718, 13.274, 4.677], [13.652, 10.053, 9.987], [0.964, 7.536, 12.622], [9.932, 13.207, 4.333], [4.405, 5.929, 10.928]]}}, "run_times": ["melt and quench on a learned NEP in LAMMPS, and an anneal on PET-MAD-S 1.6, 6 runs (100 atoms): 1,049 to 1,240 s each on 4 vCPUs (AMD EPYC).", "r²SCAN+rVV10 relaxation in VASP, 6 runs (100 atoms): 470 to 768 s each on 16 vCPUs (AMD EPYC, Intel Xeon).", "a step, with no result, 4 runs: 67 to 8,085 s each on 16 vCPUs (AMD EPYC, Intel Xeon).", "r²SCAN+rVV10 elastic constants in VASP, 6 runs (100 atoms): 683 to 1,609 s each on 16 vCPUs (AMD EPYC, Intel Xeon).", "HSE06 levels in VASP, 4 runs (100 atoms): 160 to 240 s each on 16 vCPUs (AMD EPYC, Intel Xeon).", "r²SCAN optical spectrum in VASP, 4 runs (100 atoms): 378 to 562 s each on 16 vCPUs (AMD EPYC, Intel Xeon)."]}